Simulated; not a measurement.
{"formula": "Ni2Pt6Ge", "space_group": "C2/m", "property": "band gap", "method": {"name": "HSE06, without phonons or spin–orbit coupling", "program": "dft", "known_error": "In our tests HSE06 closed several narrow gaps, of up to 0.3 eV, and an optical one of 0.75 eV. A zero can also be false where the real crystal has a lower symmetry."}, "notes": ["The remaining notes are on the crystal's structure and ground state.", "r²SCAN can give a metal moments that are too large, or that the real one lacks, and can choose the wrong order."], "caution": "The crystal's structure or ground state is in some doubt; see the notes after the results.", "values": {"band_gap_eV": 0.0}, "structure": {"cell": {"a": 8.559, "b": 3.88, "c": 8.037, "beta": 104.56}, "sites": [["Ni", "4i", 0.3148, 0, 0.7618], ["Pt", "4i", 0.0099, 0, 0.3153], ["Pt", "4i", 0.338, 0, 0.4465], ["Pt", "4i", 0.3442, 0, 0.0959], ["Ge", "2a", 0, 0, 0]], "relaxed_in": "r²SCAN", "starting_structure": "a calculated one from the Alexandria database"}, "ground_state": {"method": "r²SCAN", "program": "dft", "energy_above_hull_meV_per_atom": 53, "band_gap_eV": 0.0, "band_gap_with_spin_orbit_eV": 0.0, "magnetic_order": "ferromagnetic", "kind_of_order_is_decided_in_this_method": false}, "notes_on_the_results": {"notes": ["Neither spin has a gap at the Fermi level in HSE06.", "The remaining notes are on the crystal's structure and ground state.", "The magnetic order is undecided, since the lowest states are too close to rank with confidence."]}, "run_times": {"this_property": ["HSE06 single point with band energies (9 atoms, 144 k-points, bands at 14 k-points, spin-polarised): 91 s on 16 vCPUs (AMD EPYC).", "HSE06 single point (9 atoms, 144 k-points, spin-polarised): 55 s on 16 vCPUs (AMD EPYC).", "Together these used 39 vCPU-minutes."]}}